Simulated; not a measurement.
{"formula": "CuZnV2O7", "space_group": "C2", "property": "refractive index and optical absorption", "method": {"name": "r²SCAN by independent particles, moved to HSE06's gap, without excitons, local fields, phonons or spin–orbit coupling", "program": "dft", "known_error": "We have no test on magnets, and in our tests on 54 other crystals with direct gaps over 1.2 eV, it missed the refractive index measured below the gap by 3% on average."}, "notes": ["The onsets share the error of HSE06's gap. In our tests on nine magnetic oxides of copper, HSE06's gap was always wider than the measured one, by 1.4 eV on average.", "Coordinates of k are in the reciprocal axes of the conventional cell.", "The remaining notes are on the crystal's structure and ground state.", "r²SCAN can choose the wrong magnetic order, or give one to a crystal that really has none."], "caution": "Some of these results are doubtful; see the notes after them.", "structure": {"cell": {"a": 7.597, "b": 8.092, "c": 10.089, "beta": 110.5}, "sites": [["Cu", "4c", 0.197, 0, 0.2369], ["Zn", "4c", 0.1636, 0.8539, 0.7289], ["V", "4c", 0.2254, 0.6544, 0.036], ["V", "4c", 0.2387, 0.1866, 0.5435], ["O", "2a", 0, 0.564, 0], ["O", "2b", 0, 0.2428, 0.5], ["O", "4c", 0.1209, 0.8399, 0.3532], ["O", "4c", 0.1133, 0.0309, 0.8508], ["O", "4c", 0.2376, 0.1809, 0.1246], ["O", "4c", 0.2146, 0.6602, 0.6097], ["O", "4c", 0.2239, 0.511, 0.367], ["O", "4c", 0.2717, 0.3368, 0.8885]], "relaxed_in": "r²SCAN", "starting_structure": "a calculated one from the Materials Project"}, "values": {"refractive_index_at_long_wavelengths": 2.02, "electronic_permittivity": 4.09, "refractive_index_at_589_nm": 2.08, "refractive_index_at_589_nm_by_polarisation": {"nearly perpendicular to the bc plane": 1.96, "along b": 2.13, "at 7° from c": 2.15}, "birefringence_at_long_wavelengths": 0.167, "birefringence_at_589_nm": 0.188, "abbe_number": 23, "onset_of_direct_absorption_at_1_per_μm_eV": 3.62, "onset_above_band_gap_eV": 0.29, "onset_of_direct_absorption_at_10_per_μm_eV": 4.59, "direct_absorption_at_589_nm_per_μm": 0, "efficiency_of_an_ideal_solar_cell_0.5_μm_thick_by_direct_absorption_percent": 0.7}, "ground_state": {"method": "r²SCAN", "program": "dft", "energy_above_hull_meV_per_atom": 3, "magnetic_order": "ferromagnetic"}, "notes_on_the_results": {"notes": ["Every transition is moved up by 2.23 eV, which makes the least direct gap 3.60 eV, as in HSE06. The band gap in HSE06 is 3.33 eV, and without a phonon or the flip of a spin nothing is absorbed between the two.", "The transition across r²SCAN's least direct gap, at a point near k = (0.25, 0, −0.51), is weak: its Kane energy 2|p|²/m is 0.02 eV, as a mean over polarisations. No transition at that point up to 3.0 eV higher has a mean Kane energy of 1 eV.", "Some polarisation reaches 1 per μm at 3.60 eV, and at 3.74 eV all of them do, a spread of 0.15 eV. The first polarisation lies at 37° from c and the last at 31° from a, 75° apart.", "Up to 11 eV, the mean ε₂, smoothed by 0.1 eV, has peaks of 0.37 at 3.8 eV, 4.2 at 6.1 eV and 5.6 at 7.8 eV.", "The shift exceeds the gap that it corrects, so the strength of the absorption near the edge is uncertain. Where that absorption is strong, the index is uncertain too, even at long wavelengths. In a magnet one shift for all transitions is crude, and those within an ion's own shell, which colour many such crystals, are missing.", "The remaining notes are on the crystal's structure and ground state.", "Without a U, the gap in r²SCAN of a compound with moments on an open d shell can be several times too narrow."]}, "run_times": {"this_property": ["HSE06 single point with band energies (22 atoms, 30 k-points, bands at 6 k-points, spin-polarised): 2.0 min on 16 vCPUs (AMD EPYC).", "r²SCAN single point with independent-particle optics, 2 runs (22 atoms, 144 k-points, spin-polarised): 52 s (1 k-point for the optics, 49 empty bands) and 9.7 min (84 empty bands, k·p interpolation between the k-points) on 16 vCPUs (AMD EPYC).", "Together these used 3.4 vCPU-hours."]}}